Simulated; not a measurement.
{"formula": "La3Si4", "space_group": "Immm", "property": "magnetic moments under pressure", "method": {"name": "r²SCAN, from cells of slightly less and more volume with the shape and atoms relaxed, at 0 K", "program": "dft", "known_error": "In our tests of r²SCAN on three strongly magnetic metals, the net moment's fall with pressure was within 12% of the measured one in two of them, but three times too small in YFe₂, and in 29 crystals whose d ln m/d ln V was 1 or more, another meta-GGA found no magnetic order in half, and typically differed by a factor of two in the rest."}, "caution": "The crystal's structure or ground state is in some doubt; see the notes after the results.", "structure": {"cell": {"a": 4.01, "b": 4.579, "c": 18.288}, "sites": [["La", "2a", 0, 0, 0], ["La", "4j", 0.5, 0, 0.1823], ["Si", "4i", 0, 0, 0.4352], ["Si", "4j", 0.5, 0, 0.3603]], "relaxed_in": "r²SCAN", "starting_structure": "a calculated one from the Alexandria database"}, "values": {"log_moment_slope_with_log_volume": -3.23, "hydrostatic_bulk_modulus_GPa": 77.2}, "ground_state": {"method": "r²SCAN", "program": "dft", "energy_above_hull_meV_per_atom": 0, "magnetic_order": "ferromagnetic", "kind_of_order_is_decided_in_this_method": false}, "notes_on_the_results": {"notes": ["With 2% less and more volume (steps of 0.02 in ln V), and the shape and atoms relaxed, in the same magnetic order, the pressure changes by +1.61 and −1.48 GPa, which is a bulk modulus of 77.2 GPa. Each 1% of volume changes a by 0.30%, b by 0.40% and c by 0.30%.", "The integral of the spin density's size, which is 0.10 μB per atom, changes by +6.20% when squeezed and by −6.71% when stretched, so d ln m/d ln V is −3.23. The net moment changes by +0.053 and −0.057 μB per formula unit.", "The remaining notes are on the crystal's structure and ground state.", "The magnetic order is undecided, since a rougher run with opposed spins, which are slight within the atomic spheres, ended near or below parallel spins and wasn't followed up. DFT often gives a metal weak moments that the real one lacks, so this one's may not be real."]}, "run_times": {"this_property": ["r²SCAN relaxation in a fixed cell, 8 runs (7 atoms, 512 k-points, spin-polarised): from 14 s (1 step) to 27 s (3 steps) on 16 vCPUs (AMD EPYC), summing to 2.7 min."]}}